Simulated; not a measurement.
{"formula": "Sc2Co2AgZn5", "space_group": "P4/mbm", "property": "magnetic ground state among collinear orders", "method": {"name": "r²SCAN", "program": "dft", "known_error": "On metals of V to Ni other than oxides and halides in our tests, it told rightly whether a magnet has a net moment or is an antiferromagnet in 82 of 96, made strong magnets' net moments 14% too large on average, and gave moments to 13 of 22 that have no magnetic order. Its competing phases and elements may have used any of our builds. Put on one zero, their energies agreed within 0.13 meV per atom in nine of ten, but about one magnetic run in fifty ended in another state."}, "notes": ["The moments are spins alone, and a site's is that within a sphere whose radius is about 0.4 of its atom's shortest bond.", "r²SCAN puts the magnetic metals Cr, Fe and Co too low in energy beside many of their compounds, so one that has been made can seem unstable, most of all where that element is among its competing phases.", "Plain r²SCAN's moments in the antiferromagnetic metals that we tested were about right where the measured ones are large, but 1 to 2 μB too high where those are about 2 μB or less. Plain r²SCAN also gives moments, small or large, to many metals that have no magnetic order."], "caution": "Some of these results are doubtful; see the notes after them.", "values": {"magnetic_order": "antiferromagnetic", "kind_of_order_is_decided_in_this_method": true, "net_moment_μB_per_formula_unit": 0.0, "site_moments_μB": {"Sc": [0.2, -0.2], "Co": [1.12, -1.12]}, "list_of_orders": [{"order": "the ground state's order (spins opposed in none of the Co–Co pairs at 2.88 Å, all at 4.08 Å, none at 4.86 Å and none at 6.88 Å)", "energy_meV_per_magnetic_atom": -11.7}, {"order": "parallel spins (0.8 μB on Co)", "energy_meV_per_magnetic_atom": 0}, {"order": "spins opposed in none of the Co–Co pairs at 2.88 Å, all at 4.08 Å, all at 4.86 Å and none at 6.88 Å", "energy_meV_per_magnetic_atom": 14.5}, {"order": "spins opposed in all of the Co–Co pairs at 2.88 Å, all at 4.08 Å, half at 4.86 Å and all at 6.88 Å", "energy_meV_per_magnetic_atom": 19.1}]}, "structure": {"cell": {"a": 8.633, "c": 4.078}, "sites": [["Sc", "4g", 0.1735, 0.6735, 0], ["Co", "4g", 0.3824, 0.8824, 0], ["Ag", "2a", 0, 0, 0], ["Zn", "2c", 0, 0.5, 0.5], ["Zn", "8j", 0.0694, 0.2102, 0.5]], "relaxed_in": "r²SCAN", "starting_structure": "a calculated one from the Alexandria database"}, "ground_state": {"method": "r²SCAN", "program": "dft", "energy_above_hull_meV_per_atom": 94}, "notes_on_the_results": {"notes": ["By their coarse meshes of k-points, the list's energies can be several meV off.", "Spins are parallel out to 2.87 Å, and opposed in all of the Co–Co pairs at 4.08 Å and in none at 4.88 Å. The spins form alternating (001) layers, 4.1 Å apart.", "This is the lowest state found from 12 collinear starts. The list's distances and energies, per Co, are from rougher runs with fewer k-points, on the structure relaxed from parallel spins. With the two compared states relaxed and with the full k-points, this state lies 8.9 meV per Co below parallel spins. The list leaves out further states, from +19.7 up."]}}